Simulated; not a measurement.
{"formula": "C10H24CoN2O16S2", "space_group": "P-1", "property": "relaxed structure and formation energy", "method": {"name": "r²SCAN+U+rVV10 (U = 2.3 eV on Co)", "program": "dft", "known_error": "On molecular and organic crystals with hydrogen in our tests, none with a Hubbard U, it put 14 formation energies 0.1 eV per atom below their measured enthalpies, and made volumes 5% too small, on average. Its competing phases and elements may have used any of our builds. Put on one zero, their energies agreed within 0.13 meV per atom in nine of ten, but about one magnetic run in fifty ended in another state."}, "notes": ["The hull is built from a list of measured and predicted phases of these elements, in the same method. Most of those were relaxed by a learned potential and then loosely by DFT, which in a few left the potential's cell as it was.", "The energies of the metals with a U, and of O₂, F₂ and Cl₂, each have a shift that is fitted to measured formation enthalpies.", "The formation energy leaves out zero-point energy, which matters with so much hydrogen, and in our tests those of compounds rich in N–H bonds lay 0.06 to 0.19 eV per atom below their measured enthalpies.", "An organic compound can lie far above the hull and still keep, since its bonds change only over high barriers.", "The groups are judged by their atoms' distances, and leave out bonds to metals.", "A label such as H1 counts that element's sites, in the structure's order.", "Our list of phases has no other structure of this formula, so none was compared.", "In our tests on oxides, the gap in r²SCAN with a U missed measured ones by 0.5 eV on average, and was about as often too wide as too narrow.", "r²SCAN+U+rVV10 can choose the wrong magnetic order, or give one to a crystal that really has none."], "caution": "Some of these results are doubtful; see the notes after them.", "values": {"formation_energy_eV_per_atom": -0.788, "energy_above_hull_meV_per_atom": 120, "band_gap_eV": 3.45, "gap_is_direct": false, "least_direct_gap_eV": 3.48, "density_g_per_cm3": 1.91, "volume_Å3_per_atom": 8.72, "magnetic_order": "ferromagnetic", "kind_of_order_is_decided_in_this_method": false, "net_moment_μB_per_formula_unit": 3.0, "covalent_groups_of_non_metals_per_formula_unit": {"C5H4NO4S": 2, "H2O": 8}, "dimensions_of_bonding": 0, "is_polar": false, "nearest_neighbours_Å": {"H–O": 0.97, "N–H": 1.05, "H–C": 1.08, "C–O": 1.28, "C–C": 1.36, "O–S": 1.45, "Co–O": 2.04}, "neighbours": {"N": "1 H at 1.05 Å and 2 C at 1.34 and 1.35 Å (C–N–C 121°)", "H1, H3, H6, H8 and H9": "1 O at 0.97 to 0.98 Å, facing 1 O at 1.79 to 1.96 Å (O–H···O 151 to 174°)", "H2 and H4": "1 O at 0.99 Å, facing 1 O at 1.69 to 1.73 Å (O–H···O 172°)", "H5, H10 and H12": "1 C at 1.08 Å", "H7": "1 O at 0.97 Å, facing 1 O at 2.17 Å (O–H···O 131°)", "H11": "1 N at 1.05 Å, facing 1 O at 1.70 Å (N–H···O 166°)", "Co": "6 O (2 at 2.04, 2 at 2.08 and 2 at 2.14 Å) [CoO₆ octahedron, angles 85 to 95°]", "C1": "1 O at 1.28 Å and 2 C at 1.42 and 1.43 Å", "C2": "1 H at 1.08 Å and 2 C at 1.36 and 1.42 Å (C–C–C 121°)", "C3 and C5": "1 H at 1.08 Å, 1 N at 1.34 to 1.35 Å and 1 C at 1.36 to 1.37 Å (N–C–C 121°)", "C4": "2 C at 1.37 and 1.43 Å (121° apart) and 1 S at 1.76 Å", "O1, O2 and O5": "2 H at 0.97 to 0.99 Å (103 to 107° apart)", "O3": "2 H at 0.97 and 0.99 Å (106° apart) and 1 Co at 2.04 Å", "O4": "1 C at 1.28 Å and 1 Co at 2.08 Å (C–O–Co 128°)", "O6": "1 S at 1.48 Å and 1 Co at 2.14 Å (S–O–Co 119°)", "O7 and O8": "1 S at 1.45 to 1.46 Å", "S": "3 O (1 at 1.45, 1 at 1.46 and 1 at 1.48 Å) and 1 C at 1.76 Å"}, "lowest_mixture_of_other_formulas": [{"formula": "H2O", "space_group": "R-3", "share_of_atoms": 0.382, "formation_energy_eV_per_atom": -1.085, "structure_is_from": "the Materials Project"}, {"formula": "NH4HCO3", "space_group": "Pccn", "share_of_atoms": 0.364, "formation_energy_eV_per_atom": -0.981, "structure_is_from": "the Materials Project"}, {"formula": "C", "share_of_atoms": 0.127}, {"formula": "CoCO3", "space_group": "R-3c", "share_of_atoms": 0.091, "formation_energy_eV_per_atom": -1.506, "structure_is_from": "the Materials Project"}, {"formula": "S", "share_of_atoms": 0.036}], "energy_above_that_mixture_meV_per_atom": 120}, "structure": {"cell": {"a": 7.545, "b": 8.234, "c": 8.51, "alpha": 90.92, "beta": 108.77, "gamma": 105.33}, "sites": [["N", "2i", 0.467, 0.3576, 0.7333], ["H", "2i", 0.014, 0.322, 0.4827], ["H", "2i", 0.0013, 0.7158, 0.2389], ["H", "2i", 0.0622, 0.4534, 0.3622], ["H", "2i", 0.0618, 0.8056, 0.7804], ["H", "2i", 0.1599, 0.5559, 0.9076], ["H", "2i", 0.2014, 0.7462, 0.3863], ["H", "2i", 0.1412, 0.0612, 0.463], ["H", "2i", 0.2663, 0.9287, 0.885], ["H", "2i", 0.2963, 0.9866, 0.5733], ["H", "2i", 0.3559, 0.522, 0.5766], ["H", "2i", 0.3627, 0.2504, 0.6588], ["H", "2i", 0.4088, 0.7968, 0.1036], ["Co", "1a", 0, 0, 0], ["C", "2i", 0.2611, 0.3626, 0.0516], ["C", "2i", 0.2648, 0.5322, 0.0192], ["C", "2i", 0.4, 0.6665, 0.1258], ["C", "2i", 0.402, 0.346, 0.206], ["C", "2i", 0.4662, 0.5141, 0.6922], ["O", "2i", 0.0646, 0.3388, 0.3896], ["O", "2i", 0.0687, 0.6728, 0.3425], ["O", "2i", 0.1367, 0.8759, 0.8886], ["O", "2i", 0.142, 0.236, 0.9484], ["O", "2i", 0.2097, 0.0537, 0.5792], ["O", "2i", 0.2211, 0.0411, 0.2411], ["O", "2i", 0.4497, 0.8301, 0.5655], ["O", "2i", 0.503, 0.9211, 0.8553], ["S", "2i", 0.4211, 0.1445, 0.2612]], "relaxed_in": "r²SCAN+U+rVV10 (U = 2.3 eV on Co)", "before_relaxation": {"source": "a measured one from the Crystallography Open Database", "space_group": "P-1", "cell": {"a": 7.782, "b": 8.47, "c": 8.795, "alpha": 90.97, "beta": 110.17, "gamma": 106.65}, "sites": [["N", "2i", 0.4653, 0.3624, 0.7345], ["H", "2i", 0.006, 0.33, 0.451], ["H", "2i", 0.011, 0.714, 0.26], ["H", "2i", 0.059, 0.448, 0.355], ["H", "2i", 0.08, 0.835, 0.791], ["H", "2i", 0.1744, 0.5434, 0.9305], ["H", "2i", 0.182, 0.746, 0.394], ["H", "2i", 0.1941, 0.0779, 0.463], ["H", "2i", 0.251, 0.943, 0.902], ["H", "2i", 0.2721, 0.9989, 0.5919], ["H", "2i", 0.3712, 0.5267, 0.6009], ["H", "2i", 0.3798, 0.2767, 0.6702], ["H", "2i", 0.4017, 0.7648, 0.1055], ["Co", "1a", 0, 0, 0], ["C", "2i", 0.2598, 0.3593, 0.0541], ["C", "2i", 0.2656, 0.5256, 0.024], ["C", "2i", 0.4011, 0.658, 0.1287], ["C", "2i", 0.4046, 0.3462, 0.2023], ["C", "2i", 0.4636, 0.5152, 0.697], ["O", "2i", 0.0537, 0.3487, 0.3767], ["O", "2i", 0.0687, 0.6819, 0.3483], ["O", "2i", 0.1342, 0.8915, 0.8842], ["O", "2i", 0.1346, 0.2346, 0.9536], ["O", "2i", 0.2063, 0.0649, 0.5614], ["O", "2i", 0.2299, 0.0442, 0.2312], ["O", "2i", 0.451, 0.8202, 0.5725], ["O", "2i", 0.4981, 0.91, 0.8536], ["S", "2i", 0.4264, 0.1505, 0.2566]]}}, "measured": ["Measured at 295 K: a = 7.782 Å, b = 8.470 Å, c = 8.795 Å, α = 90.97°, β = 110.17° and γ = 106.65° (Acta Crystallographica E, 2007; COD 2216692). The relaxed volume is 7.2% smaller. In the measured cell, the relaxed fractional coordinates put every atom but H within 0.19 Å of its measured place, and every H within 0.40 Å. A measured place of H is often rough, above all where it was found with X-rays, which hardly see H and put it too near the atom that it is bonded to."], "notes_on_the_results": {"notes": ["DFT reaches this structure both by itself and after a learned potential has taken the relaxation's first steps. No distortion of lower symmetry was looked for, except any that an order of spins or orbitals brings, so the crystal may be unstable against one.", "Its volume ends 7% smaller than in the measured structure from which it began. The calculation leaves out thermal and zero-point expansion.", "Through its 6 O, Co shares corners with 2 S. Through its 3 O, S shares a corner with 1 Co. That count leaves out N and C.", "The strongest bonds, judged by their lengths, form separate CoC₁₀O₁₀N₂H₁₂S₂ and H₂O groups, and the shortest contact between those is H–O at 1.69 Å. Between atoms other than H it is O–O at 2.68 Å.", "The formation energy is relative to N₂ molecules, H₂ molecules, Co's fitted energy, graphite, O₂'s fitted energy and orthorhombic S₈.", "The magnetic order is undecided, since the lowest states are too close to rank with confidence. The spins lie 7.5 Å or more apart and hardly couple, so they would be paramagnetic at all but the lowest temperatures.", "Occupations of the d shells' natural orbitals, out of 1 for each spin, with U = 2.3 eV on Co: Co, majority 1.00 × 3, 0.99 × 2 and minority 0.99 × 2, 0.12, 0.09, 0.04.", "The electrons with a U may settle in several states, and this is the lowest that a search found in this cell.", "The band gap runs from the top of the valence bands at the zone-boundary point k = (0.5, 0, −0.5) in the minority spin to the bottom of the conduction bands at Γ in the other. The least direct gap within one spin lies at the zone-boundary point k = (0.5, 0, 0). Here k is in the reciprocal axes of the conventional cell."]}, "run_times": {"relaxation_and_ground_state": ["The learned potential PET-OMat, first guess at the structure, which DFT may not use (55 atoms): 20 s on 4 vCPUs (Intel Xeon).", "r²SCAN+U+rVV10 single point, 22 runs: from 4 s (55 atoms, 12 k-points, light settings) to 22 s (55 atoms, 18 k-points, spin-polarised, light settings) on 16 vCPUs, summing to 4.9 min.", "r²SCAN+U+rVV10 search for the lowest filling of the orbitals, 3 runs (55 atoms, 8 k-points, spin-polarised, light settings): 50 to 82 s each on 16 vCPUs, summing to 3.1 min.", "r²SCAN+U+rVV10 relaxation, 5 runs (spin-polarised): from 22 s (55 atoms, 3×3×3 k-mesh, 2 steps) to 2.7 min (55 atoms, 3×3×3 k-mesh, 14 steps) on 16 vCPUs, summing to 6.2 min.", "r²SCAN+U+rVV10 single point with band energies, 2 runs (55 atoms, 96 k-points, spin-polarised): 63 s (bands at 107 k-points) and 90 s (bands at 55 k-points) on 16 vCPUs.", "Together these used 4.5 vCPU-hours."]}}